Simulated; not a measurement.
{"formula": "MnGa4", "space_group": "Im-3m", "property": "relaxed structure and ground state", "method": {"name": "PBE", "program": "dft", "in_general": "The crystal is relaxed with density functional theory in a plane-wave PAW code, using PBE, a GGA functional, with spin. DFT starts from a learned potential's guess (PET-MAD or PET-OMat) where that lies near the starting structure, and from the starting structure too where the guess goes far. A few collinear magnetic orders are tried wherever a moment survives, and the relaxation keeps the starting symmetry unless such an order lowers it. All this is at 0 K, for perfectly ordered crystals, without zero-point energy, spin–orbit coupling, a Hubbard U or long-range dispersion forces."}, "structure": {"cell": {"a": 5.598}, "sites": [["Mn", "2a", 0, 0, 0], ["Ga", "8c", 0.25, 0.25, 0.25]], "relaxed_in": "PBE", "starting_structure": "a calculated one from the Materials Project", "before_relaxation": {"space_group": "Im-3m", "cell": {"a": 5.544}, "sites": [["Mn", "2a", 0, 0, 0], ["Ga", "8c", 0.25, 0.25, 0.25]]}}, "values": {"volume_Å3_per_atom": 17.54, "density_g_per_cm3": 6.32, "formation_energy_eV_per_atom": -0.172, "band_gap_eV": 0.0, "magnetic_order": "antiferromagnetic", "net_spin_moment_μB_per_formula_unit": 0.0, "largest_atomic_spin_moment_μB": 1.19}, "notes_on_the_results": {"notes": ["Relaxed MnGa₄: space group Im-3m, 5 atoms in the primitive cell, 17.54 Å³ per atom, 6.32 g/cm³", "Neighbours: Mn has 8 Ga at 2.42 Å [cube]. Ga has 2 Mn at 2.42 Å (180° apart) and 6 Ga at 2.80 Å.", "Formation energy: −0.172 eV per atom, from α-Mn (space group I-43m, taken as ferrimagnetic, unlike the real metal) and α-Ga (space group Cmce).", "Magnetism: antiferromagnetic, with no net moment. Spins are opposed in all of the Mn–Mn pairs at 4.85 Å and in none at 5.60 Å. The spins form alternating (100) layers, 2.8 Å apart. The moments within atomic spheres, whose radii are about 0.4 of each atom's shortest bond and so grow with it, are Mn ±1.19 μB.", "This is the lowest state found from nine collinear starts. On the structure relaxed from parallel spins, rougher runs with fewer k-points give the states these energies in meV per Mn, by the share of Mn–Mn pairs that are opposed: this order (all at 4.85 Å), −50; parallel (0.7 μB on Mn), 0; half at 4.85 Å (0.6 μB on Mn), +40; no moments, +52. With the full k-points, and relaxed only where that promised a gain, this state lies 44 meV per Mn below parallel spins. Relaxing this order promised next to no gain, so its structure is the one to which the parallel start relaxed.", "Band gap (PBE): none, so it is a metal. The density of states at the Fermi level, averaged over about 0.1 eV, is 0.29 per eV per atom."]}, "run_times": {"this_calculation": ["PBE single point, 14 runs: from 5 s (5 atoms, 8×8×8 k-mesh, spin-polarised, light settings) to 30 s (10 atoms, 500 k-points, spin-polarised) on 4 vCPUs (Intel Xeon), summing to 3.2 min.", "PBE relaxation, 2 runs (5 atoms, 8×8×8 k-mesh, spin-polarised): 7 s (2 steps) and 13 s (4 steps) on 4 vCPUs (Intel Xeon).", "PBE relaxation, 2 runs (10 atoms, 240 k-points, spin-polarised, 7 steps): 9 to 22 s each on 16 vCPUs.", "PBE single point with band energies (10 atoms, 500 k-points, bands at 68 k-points, spin-polarised): 28 s on 4 vCPUs (Intel Xeon).", "Together these used 24 vCPU-minutes."]}}